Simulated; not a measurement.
{"formula": "Y3Ni4Ge4", "space_group": "Immm", "property": "optical response and colour of a metal", "method": {"name": "r²SCAN", "program": "dft", "known_error": "In our tests on 21 metals, its reflectance near 633 nm missed the measured one by 4 percentage points in the median, but by 19 to 28 in copper, TiN and AuAl₂, and in an earlier test by 38 in VN."}, "notes": ["The spectrum is that of independent particles, without local fields or spin–orbit coupling. The free electrons' damping isn't calculated, but taken as 0.1 eV. The transitions between bands are smeared by 0.1 eV, and their lifetimes, which would smooth peaks and dips, are left out.", "A reflectance is a flat surface's at normal incidence, and the colour is that of its mirror reflection in daylight. They and ε are means over polarisations. The film is free-standing and has that mean ε, and the sunlight is AM1.5G. The sphere is far smaller than the wavelength, and a value for a range is a mean over photon energy. The dip is the lowest clear local minimum from 390 to 750 nm, and its place is only rough.", "The lowest plasmon is taken as the first energy at which ε₁ rises through zero with an ε₂ under 2, or under 5 if that zero is sharp. The strongest peak of energy loss can lie far higher. Over 8 eV ε₁ often grazes zero, so the plasmon can be many eV wide, and another zero could have counted. Its energy hasn't been tested against measurement."], "values": {"unscreened_plasma_energy_of_free_electrons_eV": 3.79, "least_unscreened_plasma_energy_over_polarisations_eV": 3.12, "polarisation_of_plasmon_and_onset": "along a", "lowest_plasmon_eV": 15.87, "interband_onset_eV": null, "reflectance_percent": {"450 nm": 32, "550 nm": 46, "633 nm": 52, "650 nm": 52}, "permittivity_at_633_nm": {"ε1": -2.7, "ε2": 13}, "dip_in_reflectance": {"wavelength_nm": 440, "reflectance_percent": 32}, "interband_ε2": {"0.5 eV": 81, "0.75 eV": 52, "1 eV": 24, "1.25 eV": 18, "1.5 eV": 13, "2 eV": 12, "3 eV": 7.9, "5 eV": 8.5}, "plasmonic_quality_−ε1/ε2_at_633_nm": 0.21, "colour_CIELAB": {"L*": 74, "a*": 3, "b*": 16, "C*": 16}, "sunlight_absorbed_by_an_opaque_piece_percent": 45, "daylight_through_a_10_nm_film_percent": 41, "width_of_hyperbolic_range_eV": 0.0, "absorption_of_a_small_sphere_in_water_um2_per_um3": {"400 to 700 nm": 23, "700 to 1350 nm": 7.8}, "mean_interband_ε2_from_800_to_2500_nm": 34}, "structure": {"cell": {"a": 3.982, "b": 4.083, "c": 23.499}, "sites": [["Y", "2a", 0, 0, 0], ["Y", "4j", 0.5, 0, 0.3506], ["Ni", "4i", 0, 0, 0.2498], ["Ni", "4j", 0.5, 0, 0.0979], ["Ge", "4i", 0, 0, 0.4468], ["Ge", "4j", 0.5, 0, 0.1967]], "relaxed_in": "r²SCAN", "starting_structure": "a guess, made by putting other elements into another crystal's structure, and relaxing or resizing it with learned potentials"}, "ground_state": {"method": "r²SCAN", "program": "dft", "energy_above_hull_meV_per_atom": 8, "magnetic_order": "none"}, "notes_on_the_results": {"notes": ["The free electrons' plasma energy is 3.79 eV (4.3 along a, 3.9 along b and 3.1 along c). The plasmon is given for light polarised along a, where the crystal conducts best. That polarisation's ε₁ first rises through zero at 1.39 eV, but with an ε₂ of 14 that is too damped to count as a plasmon. The lowest zero that is sharp, or has little loss, is the plasmon at 15.87 eV.", "Up to 8 eV, the mean ε₂ of the transitions between bands has a local peak of 9.9 at 3.7 eV. For light polarised along a, the ε₂ of the transitions between bands is already over 1 at 0.3 eV, the lowest energy that is looked at, so no onset is given. A clear window, in which it stays under 1 just above the plasmon, is looked for only where the plasmon lies under 5 eV.", "At 633 nm, depending on the polarisation, it reflects 49% along a, 51% along b and 56% along c, a contrast of 7 points.", "Between 0.5 and 5 eV, a small sphere of it in water absorbs with its most prominent peak at 2.44 eV, where its cross-section for each volume is 28 μm² per μm³ and ε is −1.2 + 7.8i for the polarisation that absorbs most. By 5 eV that cross-section has risen further, to 47. The sphere's plasmon needs ε₁ near −3.5 and a small ε₂.", "From 5.41 eV to 6.23 eV, ε₁ is negative for one polarisation and positive for another, and that is the widest of several such stretches. But to count as hyperbolic it has to be larger in size than ε₂ in both, and no such range is 0.05 eV wide. Within that stretch it comes nearest at 5.94 eV, where ε is 0.74 + 7.9i along a, 0.18 + 7.9i along b and −0.92 + 9.3i along c."]}, "run_times": {"this_property": ["r²SCAN single point with independent-particle optics (11 atoms, 324 k-points, 162-point k-mesh for the optics, 176 bands, k·p interpolation between the k-points): 4.0 min on 4 vCPUs (AMD EPYC)."]}}